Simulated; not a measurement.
{"formula": "Cs2K2CdAs2", "space_group": "R-3m", "property": "refractive index and optical absorption", "method": {"name": "r²SCAN+rVV10 by independent particles, moved to HSE06's gap, without excitons, local fields, phonons or spin–orbit coupling", "program": "dft", "known_error": "In our tests on 54 crystals with direct gaps over 1.2 eV, it missed the refractive index measured below the gap by 3% on average, while Abbe numbers were about a quarter too high, and absorption near the edge was often only half the measured."}, "notes": ["The onsets share the error of HSE06's gap. In our tests on 150 semiconductors to which it gave 1 to 4 eV, HSE06 missed the measured gap by 0.3 eV on average, and was up to about 1 eV too narrow in ionic ones."], "caution": "Some of these results are doubtful; see the notes after them.", "values": {"refractive_index_at_long_wavelengths": 2.35, "electronic_permittivity": 5.51, "refractive_index_at_589_nm": 3.06, "refractive_index_at_589_nm_by_polarisation": {"across c": 2.67, "along c": 3.73}, "birefringence_at_long_wavelengths": 0.549, "birefringence_at_589_nm": 1.054, "abbe_number": null, "onset_of_direct_absorption_at_1_per_μm_eV": 2.06, "onset_above_band_gap_eV": 0.85, "onset_of_direct_absorption_at_10_per_μm_eV": 2.34, "direct_absorption_at_589_nm_per_μm": 2.4, "efficiency_of_an_ideal_solar_cell_0.5_μm_thick_by_direct_absorption_percent": 13.2}, "structure": {"cell": {"a": 5.871, "c": 29.891}, "sites": [["Cs", "6c", 0, 0, 0.2054], ["K", "6c", 0, 0, 0.3847], ["Cd", "3a", 0, 0, 0], ["As", "6c", 0, 0, 0.0827]], "relaxed_in": "r²SCAN+rVV10", "starting_structure": "a calculated one, made by putting other elements into a structure from the Materials Project or the Crystallography Open Database and relaxing it with the learned potential PET-OMat"}, "ground_state": {"method": "r²SCAN+rVV10", "program": "dft", "energy_above_hull_meV_per_atom": 9, "magnetic_order": "none"}, "notes_on_the_results": {"notes": ["Every transition is moved up by 0.36 eV, which makes the least direct gap 1.40 eV, as in HSE06. The band gap in HSE06 is 1.20 eV, and without phonons nothing is absorbed between the two.", "The transition across r²SCAN+rVV10's least direct gap, at Γ, is forbidden or nearly so: its Kane energy 2|p|²/m is under 0.01 eV. The first transition at that point whose mean Kane energy is 1 eV or more lies 0.67 eV higher.", "Direct absorption that is under 1 per μm, but can still matter in a thick piece, begins at the least direct gap of 1.40 eV.", "The polarisations' onsets lie close together: their spread, from where one reaches 1 per μm to where all do, is 0.08 eV.", "Up to 8 eV, the mean ε₂, smoothed by 0.1 eV, has peaks of 7.6 at 2.6 eV, 7.4 at 3.4 eV, 9.0 at 4.2 eV and 5.4 at 5.0 eV.", "Light of 589 nm lies above the direct gap, so the index there is the real part of a complex one, which we haven't tested and which can change fast with the wavelength. The mean index rises by 0.2541 from 656 to 486 nm, for an Abbe number of 8.1, which doesn't count, since the crystal absorbs at or near those wavelengths.", "Sunlight (AM1.5G) offers 39.8 mA/cm² above the band gap of 1.20 eV, of which a film 500 nm thick on a mirror, with no reflection at its front, absorbs 16.2 by direct transitions. With only the radiative loss of a perfect absorber with that gap, a film's efficiency would be 13.2%.", "The remaining notes are on the crystal's structure and ground state.", "At its size, the gap in r²SCAN+rVV10 is typically 20 to 40% too narrow, by our tests, and can be under half the real one."]}, "run_times": {"this_property": ["HSE06 single point with band energies (7 atoms, 50 k-points, bands at 2 k-points): 12 s on 16 vCPUs (AMD EPYC).", "r²SCAN+rVV10 single point with independent-particle optics (7 atoms, 108 k-points, 93 bands, k·p interpolation between the k-points): 62 s on 4 vCPUs (Intel Xeon).", "r²SCAN+rVV10 single point with independent-particle optics (7 atoms, 108 k-points, 1 k-point for the optics, 14 empty bands): 48 s on 4 vCPUs (Intel Xeon).", "Together these used 11 vCPU-minutes."]}}